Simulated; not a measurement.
{"formula": "Zr2InC", "space_group": "P6_3/mmc", "property": "relaxed structure and ground state", "method": {"name": "BLYP", "program": "dft", "in_general": "The crystal is relaxed with density functional theory in a plane-wave PAW code, using BLYP, a GGA functional, with spin. DFT starts from a learned potential's guess (PET-MAD or PET-OMat) where that lies near the starting structure, and from the starting structure too where the guess goes far. A few collinear magnetic orders are tried wherever a moment survives, and the relaxation keeps the starting symmetry unless such an order lowers it. All this is at 0 K, for perfectly ordered crystals, without zero-point energy, spin–orbit coupling, a Hubbard U or long-range dispersion forces."}, "structure": {"cell": {"a": 3.417, "c": 15.225}, "sites": [["Zr", "4f", "1/3", "2/3", 0.5815], ["In", "2c", "1/3", "2/3", 0.25], ["C", "2a", 0, 0, 0]], "relaxed_in": "BLYP", "starting_structure": "a calculated one from the Materials Project", "before_relaxation": {"space_group": "P6_3/mmc", "cell": {"a": 3.363, "c": 15.034}, "sites": [["Zr", "4f", "1/3", "2/3", 0.5823], ["In", "2c", "1/3", "2/3", 0.25], ["C", "2a", 0, 0, 0]]}}, "values": {"volume_Å3_per_atom": 19.25, "density_g_per_cm3": 6.67, "formation_energy_eV_per_atom": -0.673, "band_gap_eV": 0.0, "magnetic_order": "none"}, "notes_on_the_results": {"notes": ["Relaxed Zr₂InC: space group P6_3/mmc, 8 atoms in the primitive cell, 19.25 Å³ per atom, 6.67 g/cm³", "Neighbours: Zr has 3 C at 2.33 Å, 9 Zr (3 at 3.17 and 6 at 3.42 Å) and 3 In at 3.24 Å. In has 6 Zr at 3.24 Å and 6 In at 3.42 Å [anticuboctahedron]. C has 6 Zr at 2.33 Å [CZr₆ octahedron, angles 86 to 94°].", "Formation energy: −0.673 eV per atom, from hcp Zr (space group P6_3/mmc), tetragonal In (space group I4/mmm) and graphite (space group P6_3/mmc).", "Magnetism: no moments. No lower state came from starting with parallel spins.", "Band gap (BLYP): none, so it is a metal. Its electrons could fill whole bands, but these overlap the next by at least 1.63 eV. The density of states at the Fermi level, averaged over about 0.1 eV, is 0.30 per eV per atom."]}, "run_times": {"this_calculation": ["BLYP single point, 5 runs (8 atoms): from 6 s (98 k-points, spin-polarised) to 21 s (900 k-points) on 4 vCPUs, summing to 65 s.", "BLYP relaxation (8 atoms, 363 k-points, 6 steps): 28 s on 4 vCPUs (Intel Xeon).", "BLYP single point with band energies (8 atoms, 432 k-points, bands at 144 k-points): 41 s on 4 vCPUs (Intel Xeon).", "Together these used 8.9 vCPU-minutes."]}}